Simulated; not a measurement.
{"formula": "NbMo2O6", "space_group": "P4_2nm", "property": "effective masses", "method": {"name": "r²SCAN+U without spin–orbit coupling or phonons, as the bare bands' conductivity masses, averaged over each edge's carriers at 300 K", "program": "The DFT code and BoltzTraP2 26.3.1", "known_error": "We have no test on magnets, whose masses depend strongly on the functional and the U."}, "notes": ["A carrier's mass is the harmonic mean over directions.", "The distance to the next band is the least at one k-point, among the states within 0.1 eV of the edge.", "The moments are held in their order, which a real crystal may have lost at 300 K. Another order, even of nearly the same energy, can halve or double a heavy mass.", "Values are capped at 50 mₑ. A heavier mass is only rough, and the interpolation's noise can make it far too light.", "These masses can depend strongly on the U, and with the same U two codes differed by a quarter in one of our tests. Real carriers in such a crystal may hop as small polarons, which are left out.", "The remaining notes are on the crystal's structure and ground state.", "The gap in r²SCAN+U may be too narrow, but a U on Mo or W can also open a gap in a crystal that is really a metal.", "r²SCAN+U can choose the wrong magnetic order, or give one to a crystal that really has none.", "With a U, an order of the d orbitals can distort a crystal far more than it really does."], "caution": "Some of these results are doubtful; see the notes after them.", "values": {"electron_mass_mₑ": 3.0, "electron_masses_by_direction_mₑ": {"in the ab plane": 2.7, "along c": 3.8}, "electron_density_of_states_mass_mₑ": 2.8, "effective_density_of_conduction_states_at_300_K_per_cm3": 1.1e+20, "conduction_bottom_at": "Γ", "distance_to_the_next_conduction_band_of_its_spin_eV": 0.64, "hole_mass_mₑ": 2.7, "hole_masses_by_direction_mₑ": {"in the ab plane": 1.8, "along c": "over 50"}, "hole_density_of_states_mass_mₑ": 6.0, "effective_density_of_valence_states_at_300_K_per_cm3": 3.7e+20, "valence_top_at": "X", "distance_to_the_next_valence_band_of_its_spin_eV": 0.57}, "structure": {"cell": {"a": 4.763, "c": 9.39}, "sites": [["Nb", "2a", 0, 0, 0], ["Mo", "2a", 0, 0, 0.3327], ["Mo", "2a", 0, 0, 0.6638], ["O", "4c", 0.1903, 0.1903, 0.1585], ["O", "4c", 0.2019, 0.2019, 0.8383], ["O", "4c", 0.2058, 0.2058, 0.4926]], "relaxed_in": "r²SCAN+U (U = 2.7 eV on Mo)", "starting_structure": "a calculated one from the Alexandria database"}, "ground_state": {"method": "r²SCAN+U", "program": "dft", "energy_above_hull_meV_per_atom": 10, "magnetic_order": "antiferromagnetic"}, "notes_on_the_results": {"notes": ["Holes, whose edge lies at X: 1.79 mₑ in the ab plane and 87 along c, with a harmonic mean of 2.65. Their density-of-states mass, with all bands and valleys, is 6.05 mₑ. At the edge's own wavevector, the next band of its spin lies 0.77 eV lower. Among the states within 0.1 eV of the edge, that vertical distance falls to about 0.57 eV.", "HSE06 puts the valence top at R, so the holes' masses may differ from these.", "The remaining notes are on the crystal's structure and ground state.", "The crystal's relaxation began in space group P4_2/mnm with 18 atoms in the primitive cell, and didn't keep that symmetry.", "A U works against bonds between atoms of Mo or W, and favours moments in their place: in our tests with r²SCAN, it removed the pairs of MoO₂'s measured structure, and took the real La₂Mo₂O₇ from 9 to 67 meV per atom above the hull. Here such atoms have moments and lie near enough to bond, so those moments, the structure and any gap may be false, and the crystal may seem more stable than it is."]}, "run_times": {"this_property": ["r²SCAN+U single point with band energies, 5 runs (18 atoms, 192 k-points, spin-polarised): from 26 s (bands at 50 k-points) to 66 s (bands at 320 k-points) on 16 vCPUs (AMD EPYC), summing to 4.2 min.", "BoltzTraP2, band interpolation and Boltzmann transport (18 atoms, 6 bands, 547 irreducible k-points): 6 s on 4 vCPUs (AMD EPYC).", "Together these used 67 vCPU-minutes."]}}